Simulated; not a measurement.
{"formula": "Na2Zn(SO4)2·4H2O", "space_group": "P2_1/c", "property": "large polarons", "method": {"name": "r²SCAN, by Fröhlich's model and Feynman's solution of it, from the band masses, the Born charges and the vibrations at Γ", "program": "dft", "known_error": "In our tests on six simple semiconductors and halides, the electrons' coupling lay within 20% of the value that follows from measurements in five (listed by Devreese, arXiv:cond-mat/0004497) and was half of it in CuCl (whose measured phonon we took from memory), and holes, edges of d or f bands and compounds of Pb, Bi or Po weren't tested."}, "notes": ["Masses are in electron masses, at the polar phonons' energy from each band edge, and α is the Fröhlich coupling. The model leaves out short-range forces, which can trap a carrier whatever its α.", "Here k is in the reciprocal vectors of the cell that is given.", "The remaining notes are on the crystal's structure and ground state.", "The gap in r²SCAN is typically 20 to 30% too narrow, by our tests."], "values": {"electron_frohlich_coupling": 3.4, "electron_polaron_binding_meV": 190, "electron_polaron_mass_m_e": 1.1, "hole_frohlich_coupling": 18.3, "hole_polaron_binding_meV": null, "hole_polaron_mass_m_e": null, "mean_longitudinal_polar_phonon_meV": 53}, "structure": {"cell": {"a": 5.468, "b": 8.221, "c": 11.028, "beta": 99.56}, "sites": [["Na", "4e", 0.1214, 0.0728, 0.3639], ["Zn", "2a", 0, 0, 0], ["H", "4e", 0.2205, 0.6375, 0.3421], ["H", "4e", 0.2372, 0.7231, 0.0125], ["H", "4e", 0.233, 0.0531, 0.8189], ["H", "4e", 0.3253, 0.6969, 0.6378], ["S", "4e", 0.3791, 0.213, 0.6369], ["O", "4e", 0.1226, 0.5364, 0.3349], ["O", "4e", 0.1755, 0.7155, 0.5773], ["O", "4e", 0.2145, 0.0839, 0.5795], ["O", "4e", 0.3224, 0.1297, 0.0729], ["O", "4e", 0.3569, 0.2291, 0.7695], ["O", "4e", 0.3563, 0.673, 0.8692]], "relaxed_in": "r²SCAN", "starting_structure": "a measured one from the Crystallography Open Database"}, "ground_state": {"method": "r²SCAN", "program": "dft", "energy_above_hull_meV_per_atom": 0, "magnetic_order": "none"}, "notes_on_the_results": {"notes": ["ε∞ is 2.32 and ε₀ is 6.12, and 1/ε∞ − 1/ε₀, as a mean over directions, is 0.268. The longitudinal polar modes that screen most lie between 18 and 149 meV. One mean stands for them only roughly.", "Electrons, at Γ: the conductivity mass is 0.52, and α uses ⟨√m⟩² = 0.52. Summed over the polar modes, α is 3.40, and with a mean phonon of 53 meV the length √(ħ/2mω) is 11.7 Å. The polaron is bound by 190 meV, and its mass is 1.1.", "Holes, at the zone-boundary point k = (0.5, 0.5, −0.5): the conductivity mass is 11, and α uses ⟨√m⟩² = 15, over 2 bands. Summed over the polar modes, α is 18.27, and with a mean phonon of 54 meV the length √(ħ/2mω) is 2.2 Å. The polaron is bound by 2060 meV, and its mass is 55000. With the band's anisotropy, the coupling is taken to add to the polaron's mass as α = 22.71 would in a round band. The bands' mixing, which is left out, would make the polaron heavier. By direction and band, the masses run from about 5.7 to 190 or more, so one mass stands for them only roughly. The polaron's binding and mass count as no value, since so strongly coupled a carrier may well trap itself and hop, which a large polaron's model doesn't describe."]}, "run_times": {"this_property": ["r²SCAN DFPT Γ-point phonons, permittivity and Born charges with their ground state (50 atoms, 24 k-points, further k-points of its own for the field's response): 2.7 min on 16 vCPUs (Intel Xeon).", "r²SCAN single point with band energies, 2 runs (50 atoms, 24 k-points, bands at 105 k-points): 42 to 56 s each on 16 vCPUs (Intel Xeon).", "Together these used 69 vCPU-minutes."]}}